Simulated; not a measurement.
{"formula": "Ba3Fe2HfO9", "space_group": "P-3m1", "property": "Bader charges", "method": {"name": "r²SCAN+U (U = 2.5 eV on Fe), with Bader's analysis of the density", "program": "our DFT code", "known_error": "In our tests on over 100 crystals, our DFT code's and VASP's mean charges of an element differed by 0.01 e in the median, and by about 0.3 e at most, in perchlorates, where our DFT code's match a calculation with all the electrons."}, "notes": ["Sites are numbered by element in the order of the structure's list, and are given only where an element's atoms differ by 0.05 e or more.", "A Bader charge is not an oxidation state: in a salt it's usually smaller, and in an alloy it also counts how the atoms share the space.", "Our own script averages the atoms' charges, and gives any maximum of the density on a bond between two like atoms of a non-metal or metalloid to those atoms.", "Electrons between the atoms, as in an electride, count as an atom's unless the density has a maximum there.", "The values leave out spin–orbit coupling.", "The remaining notes are on the crystal's structure and ground state.", "r²SCAN+U can choose the wrong magnetic order, or give one to a crystal that really has none."], "caution": "The crystal's structure or ground state is in some doubt; see the notes after the results.", "values": {"mean_charges_e": {"Ba": 1.58, "Fe": 1.95, "Hf": 2.63, "O": -1.25}, "charges_of_unlike_sites_e": {"O1": -1.17, "O2": -1.29}, "mean_basin_volumes_Å3": {"Ba": 20.6, "Fe": 7.2, "Hf": 9.7, "O": 12.3}}, "structure": {"cell": {"a": 5.7, "c": 6.978}, "sites": [["Ba", "1a", 0, 0, 0], ["Ba", "2d", "1/3", "2/3", 0.3255], ["Fe", "2d", "1/3", "2/3", 0.8343], ["Hf", "1b", 0, 0, 0.5], ["O", "3e", 0.5, 0, 0], ["O", "6i", 0.1711, 0.8289, 0.673]], "relaxed_in": "r²SCAN+U (U = 2.5 eV on Fe)", "starting_structure": "a calculated one from the Alexandria database"}, "ground_state": {"method": "r²SCAN+U", "program": "our DFT code", "energy_above_hull_meV_per_atom": 46, "magnetic_order": "ferromagnetic"}, "notes_on_the_results": {"notes": ["The remaining notes are on the crystal's structure and ground state.", "The Fe ions lie on a symmetry axis and, by a rough count from the net moment, may have their d level partly filled, and no run started from a Jahn–Teller distortion that alternates from ion to ion. So r²SCAN+U could have missed a gap that needs such a distortion, or an order of the orbitals or charges.", "The crystal comes out as a metal with its U, which suits insulators: a U favours moments, and an order of charges or orbitals that would open a gap can be missed."]}, "run_times": {"this_property": ["Our DFT code, r²SCAN+U single point with Bader charges (15 atoms, 486 k-points, spin-polarised): 32 s on 16 vCPUs (AMD EPYC)."]}}